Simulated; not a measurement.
{"case": "Bi in place of Si at the interface of CoSi₂(001) on Si(001), with half a plane of Co", "method": "The results below are calculated by density functional theory, and not measured. Each follows the name of its functional. The learned potential PET-MAD relaxed 178 starting structures. From its lowest, undistorted sites and displacements of the best, r²SCAN in our DFT code (PAW, 500 eV, Gaussian smearing of 0.1 eV) relaxed 19 to 0.02 eV/Å on a shifted 3×3 k-mesh, and gave the listed sites' values on 6×6. The slab has a dipole correction. Its two ends are held, at the distance that PET-MAD's relaxation or else the clean cell gave, unless r²SCAN's stress across it was over 0.3 GPa and so reset that. HSE06, also in our DFT code, ran on the whole cell at r²SCAN's structures. Its value is its difference from r²SCAN on 4×4, added to r²SCAN's. Taking that on 3×3 instead moves the energies and shifts that are given by up to 0.01 eV. For 3 of HSE06's sites our DFT code warned that a state with a gap or unpaired electrons might lie lower, which wasn't pursued. Band edges are the bulk crystal's in the same functional, placed in the cell by the potential at its atoms. For the lower density, only each region's lowest site, and any undistorted rival of a distorted one, were relaxed again by r²SCAN in a wider cell, with spin where they had it and values on 3×3. The meshes leave a change of under about 0.03 eV between the densities unresolved. A site has spin only where a moment is given. Nothing has spin–orbit coupling.", "check_against_measurements": "This method failed its check against measurements: r²SCAN missed 14 segregation and partition energies at silicides and germanides by 0.46 eV (root mean square), against 0.28 eV for guessing zero, though nearly all of those rest on one study each and about half weren't at equilibrium. Its shifts at the lowest site missed 22 measured changes in the effective barrier, mostly at unknown densities of dopant, by 0.26 eV, against 0.29 eV for guessing no change, and had the right sign for only 11 of the 15 that were 0.1 eV or more. No measurement tested the segregation energy from the semiconductor's interior, which site is lowest, the barriers themselves, or any value in HSE06 or at the lower density.", "numerical_checks": "In 24 cases at contacts, r²SCAN single points in VASP came within 0.08 eV of our DFT code's for one segregation energy each and any shift, and a finer k-mesh moved those by up to 0.04 eV. A longer search found no lower site for that energy but for a form of Se in Si that only a dense sheet can take. A slab thinner by a fifth moved four dopants' energies at one contact by up to 0.07 eV from the semiconductor's interior and 0.13 eV from the metal's.", "limits": "This is one ordered interface at 0 K, with one dopant atom in each cell. It has no steps, dislocations, vacancies, clusters or second phases, which can dominate a real sample, and nothing tests whether so much of the dopant would dissolve.", "interface": "Calculated figures here are r²SCAN's, unless another method is named. CoSi₂ (fluorite type, space group Fm-3m, with a = 5.32 Å before straining) is laid with its (001) face on Si(001), and its [1 0 0] direction along the semiconductor's [1 0 0]. The semiconductor has r²SCAN's own lattice, and the contact is strained to fit it, by +2.4% both along that direction and across it. That leaves it under a mean tension of 3.8 GPa, which a relaxed film lacks. That stress lowers a dopant's energy inside the contact by about 0.12 eV for each 5 Å³ that it adds, and does the opposite for one that shrinks the crystal. The Si ends in a plane of 4 Si, with 2 bonds between those atoms. The next plane has 2 Co, and the one over it 8 Si. The bonds from the semiconductor to the contact, up to 1.2 times the sum of the covalent radii, are 6 Si–Co of 2.31 to 2.32 Å and 4 Si–Si of 2.37 to 2.48 Å. The slab has 30 Å of the semiconductor under 14 Å of the contact. The contact's far face is held on the strained crystal's sites, and is bare. Hydrogen closes every bond of the semiconductor's far face. The learned potential PET-MAD searched over where each crystal ends and how the two lie, with single atoms of Co and Si added or removed, and r²SCAN relaxed 10 of its lowest structures. The lowest of those was taken. Short anneals with that potential then found no lower arrangement of the same atoms. The search may have missed a lower structure, and kept only abrupt ones, so any mixing or further reaction of the two crystals is left out. The structure wasn't compared with a measured one.", "definitions": "The segregation energy is that of the cell with Bi on the lowest site found at the interface, less that with it on the lowest found in one side's interior, both in place of Si. It is negative where the dopant prefers the interface, which reaches from about 3.8 Å under the boundary to 3.8 Å over it. The boundary is the height at which Si, below, meets CoSi₂. The energies in sites count from that lowest site at the interface. Every cell is neutral and has one dopant, so in an interior too the dopants form a sheet. Its carriers can pass to the other side, 1 to 2 nm away, so that reference isn't a bulk crystal's at a set Fermi level. The shift is the doped cell's barrier for electrons less the clean cell's, from the electrostatic potential at the deep atoms of each side, so that it includes any band bending in the first 1 to 2 nm. The barrier for holes changes by as much the other way. A barrier lies between the Fermi level and a band edge of bulk Si, and is negative where the Fermi level is in that band. Bi was also tried in place of Co or as an interstitial, with DFT only where the potential put that near the lowest. Sites that replace different atoms are compared at the chemical potentials that the crystals Si and CoSi₂ set.", "warnings": ["In r²SCAN the fit leaves CoSi₂ under a mean tension of 3.8 GPa, which can move a misfitting dopant's energy there by tenths of an eV from a relaxed film's.", "Some of these results are doubtful; see the notes after them."], "dopant_density_in_1e14_per_cm2": 1.69, "segregation_energy_eV": {"from the interior of Si": {"r2SCAN": -1.05, "HSE06": -1.2}, "from the interior of CoSi₂": {"r2SCAN": -2.41, "HSE06": -2.29}}, "electron_barrier_shift_eV": {"r2SCAN": -0.02, "HSE06": -0.02}, "lowest_site_at_the_interface": {"relaxed_in": "r2SCAN", "place": "the second atomic layer of CoSi₂", "sort": "in place of Si", "height_over_the_boundary_A": 1.3, "neighbours": "3 Co at 2.58 to 2.66 Å", "replaces_atom": 109, "moved_off_that_site_A": 0.7}, "partition_energy_eV": {"inside CoSi₂ less inside Si": {"r2SCAN": 1.36, "HSE06": 1.09}}, "barriers_eV": {"r2SCAN": {"clean": {"for electrons": 0.59, "for holes": 0.19}, "doped": {"for electrons": 0.57, "for holes": 0.21}}, "HSE06": {"clean": {"for electrons": 0.81, "for holes": 0.35}, "doped": {"for electrons": 0.79, "for holes": 0.37}}}, "at_a_lower_density_in_r2SCAN": {"dopant_density_in_1e14_per_cm2": 0.84, "segregation_energy_eV": {"from the interior of Si": -0.96, "from the interior of CoSi₂": -2.37}, "electron_barrier_shift_eV": -0.02, "neighbours_at_the_interface": "3 Co at 2.57 to 2.67 Å and 2 Si at 2.94 Å"}, "sites": [{"relaxed_in": "r2SCAN", "place": "the interior of Si", "sort": "in place of Si", "height_over_the_boundary_A": -14.0, "neighbours": "4 Si at 2.64 Å", "replaces_atom": 54, "counts_as_the_interface": false, "energy_eV": {"r2SCAN": 1.05, "HSE06": 1.2}, "raises_the_upper_ends_levels_against_the_lowers_by_eV": {"r2SCAN": 0.64}}, {"relaxed_in": "r2SCAN", "place": "the seventh atomic layer of Si", "sort": "in place of Si", "height_over_the_boundary_A": -8.6, "neighbours": "4 Si at 2.63 to 2.64 Å", "replaces_atom": 58, "counts_as_the_interface": false, "energy_eV": {"r2SCAN": 0.94}, "raises_the_upper_ends_levels_against_the_lowers_by_eV": {"r2SCAN": 0.61}}, {"relaxed_in": "r2SCAN", "place": "the third atomic layer of Si", "sort": "in place of Si", "height_over_the_boundary_A": -3.1, "neighbours": "4 Si at 2.61 to 2.63 Å", "replaces_atom": 86, "counts_as_the_interface": true, "energy_eV": {"r2SCAN": 0.61, "HSE06": 0.66}, "electron_barrier_shift_eV": {"r2SCAN": -0.58, "HSE06": -0.73}}, {"relaxed_in": "r2SCAN", "place": "the second atomic layer of Si", "sort": "in place of Si", "height_over_the_boundary_A": -1.7, "neighbours": "4 Si at 2.61 to 2.65 Å", "replaces_atom": 87, "counts_as_the_interface": true, "energy_eV": {"r2SCAN": 0.43}, "electron_barrier_shift_eV": {"r2SCAN": -0.37}}, {"relaxed_in": "r2SCAN", "place": "the first atomic layer of Si", "sort": "in place of Si", "height_over_the_boundary_A": -0.6, "neighbours": "4 Si at 2.60 to 2.74 Å", "replaces_atom": 82, "counts_as_the_interface": true, "energy_eV": {"r2SCAN": 0.33}, "electron_barrier_shift_eV": {"r2SCAN": -0.27}}, {"relaxed_in": "r2SCAN", "place": "the first atomic layer of Si", "sort": "in place of Si", "height_over_the_boundary_A": -0.6, "neighbours": "4 Si at 2.61 to 2.78 Å", "replaces_atom": 82, "moved_off_that_site_A": 1.3, "largest_move_of_another_atom_A": 1.2, "counts_as_the_interface": true, "energy_eV": {"r2SCAN": 0.4}, "electron_barrier_shift_eV": {"r2SCAN": -0.22}}, {"relaxed_in": "r2SCAN", "place": "the second atomic layer of CoSi₂", "sort": "in place of Si", "height_over_the_boundary_A": 1.3, "neighbours": "3 Co at 2.58 to 2.66 Å", "replaces_atom": 109, "moved_off_that_site_A": 0.7, "counts_as_the_interface": true, "energy_eV": {"r2SCAN": 0.0, "HSE06": 0.0}, "electron_barrier_shift_eV": {"r2SCAN": -0.02, "HSE06": -0.02}}, {"relaxed_in": "r2SCAN", "place": "the interior of CoSi₂", "sort": "in place of Si", "height_over_the_boundary_A": 9.6, "neighbours": "4 Co at 2.48 Å and 6 Si at 2.77 to 2.84 Å", "replaces_atom": 139, "counts_as_the_interface": false, "energy_eV": {"r2SCAN": 2.41, "HSE06": 2.29}}], "change_in_an_electrons_potential_energy": {"about": "In r²SCAN, with the dopant on that lowest site: the median over the other atoms in slices of 4 Å, against the deep atoms of Si.", "height_over_the_boundary_A": [-30, -26, -22, -18, -14, -10, -6, -2, 2, 6, 10, 13], "eV": [0.0, 0.0, 0.0, 0.0, 0.0, 0.0, 0.0, 0.01, 0.01, 0.04, 0.02, 0.02]}, "structures": {"about": "Cartesian positions in Å, both relaxed in r²SCAN. The doped one has the lowest site at the interface, and began from PET-MAD's relaxed structure. Atoms count from 1.", "cell": [[7.6993, 0.0, 0.0], [0.0, 7.6993, 0.0], [0.0, 0.0, 59.4562]], "boundary_z": 38.17, "held_atoms": [1, 2, 9, 10, 17, 18, 25, 26, 33, 34, 35, 36, 37, 38, 39, 40, 144, 145, 146, 152, 153, 154, 160, 161, 162, 168, 169, 170], "clean": ["Si 3.557 3.856 7.873", "Si 3.905 5.781 9.158", "Si 5.825 1.931 10.518", "Si 5.788 3.856 11.878", "Si 0.014 0.006 13.238", "Si 0.016 1.931 14.600", "Si 1.941 5.781 15.961", "Si 1.941 0.007 17.323", "Si 3.557 0.006 7.874", "Si 3.905 1.931 9.159", "Si 5.825 5.781 10.518", "Si 5.788 0.006 11.878", "Si 0.014 3.856 13.239", "Si 0.016 5.781 14.600", "Si 1.941 1.931 15.961", "Si 1.941 3.856 17.321", "Si 7.406 3.856 7.874", "Si 0.055 5.781 9.159", "Si 1.976 1.931 10.518", "Si 1.939 3.856 11.878", "Si 3.863 0.007 13.238", "Si 3.866 1.931 14.600", "Si 5.791 5.781 15.961", "Si 5.790 0.007 17.323", "Si 7.406 0.007 7.874", "Si 0.055 1.931 9.159", "Si 1.976 5.781 10.518", "Si 1.939 0.006 11.878", "Si 3.863 3.856 13.239", "Si 3.866 5.781 14.600", "Si 5.791 1.931 15.961", "Si 5.790 3.856 17.321", "H 2.083 3.855 7.671", "H 4.123 3.855 6.500", "H 2.083 0.006 7.673", "H 4.122 0.007 6.500", "H 0.273 3.855 6.500", "H 5.933 3.857 7.672", "H 5.933 0.007 7.671", "H 0.273 0.007 6.500", "Si 3.866 3.856 18.682", "Si 3.866 5.780 20.045", "Si 5.790 1.933 21.406", "Si 5.790 3.856 22.771", "Si 0.016 0.007 24.124", "Si 0.016 1.927 25.491", "Si 1.940 5.788 26.851", "Si 1.940 0.006 28.226", "Si 3.865 3.859 29.555", "Si 3.866 0.007 18.684", "Si 3.866 1.933 20.045", "Si 5.790 5.780 21.406", "Si 5.790 0.007 22.764", "Si 0.016 3.856 24.133", "Si 0.016 5.786 25.489", "Si 1.940 1.925 26.853", "Si 1.940 3.858 28.199", "Si 3.865 0.006 29.593", "Si 0.016 3.856 18.682", "Si 0.016 5.780 20.045", "Si 1.941 1.933 21.406", "Si 1.941 3.856 22.771", "Si 3.865 0.007 24.124", "Si 3.865 1.927 25.491", "Si 5.790 5.788 26.851", "Si 5.790 0.006 28.226", "Si 0.016 3.859 29.555", "Si 0.016 0.007 18.684", "Si 0.016 1.933 20.045", "Si 1.941 5.780 21.406", "Si 1.941 0.007 22.764", "Si 3.865 3.856 24.133", "Si 3.865 5.786 25.490", "Si 5.790 1.925 26.853", "Si 5.790 3.858 28.199", "Si 0.016 0.006 29.593", "Si 3.865 5.761 30.938", "Si 5.790 1.959 32.291", "Si 5.790 3.851 33.711", "Si 0.015 0.000 34.945", "Si 0.015 1.873 36.401", "Si 1.940 6.361 37.618", "Si 3.865 1.953 30.931", "Si 5.790 5.756 32.300", "Si 5.790 0.013 33.601", "Si 0.015 3.849 35.095", "Si 0.015 5.826 36.381", "Si 1.940 1.075 37.645", "Si 0.016 5.761 30.938", "Si 1.940 1.958 32.291", "Si 1.940 3.851 33.711", "Si 3.865 0.000 34.945", "Si 3.865 1.873 36.401", "Si 5.790 6.361 37.619", "Si 0.016 1.953 30.932", "Si 1.940 5.756 32.300", "Si 1.940 0.013 33.601", "Si 3.865 3.849 35.095", "Si 3.865 5.827 36.380", "Si 5.790 1.075 37.645", "Si 5.792 5.860 39.940", "Si 3.865 7.671 40.126", "Co 1.940 3.902 41.132", "Si 3.865 3.863 42.520", "Si 1.940 5.732 42.592", "Co 0.015 1.969 43.853", "Co 3.865 1.752 38.726", "Si 5.790 1.854 39.991", "Si 3.865 3.625 39.972", "Co 1.940 7.674 41.364", "Si 3.865 0.022 42.622", "Si 1.940 1.966 42.557", "Co 0.015 5.757 43.863", "Si 1.939 5.860 39.940", "Si 0.015 7.670 40.125", "Co 5.790 3.902 41.132", "Si 0.015 3.862 42.520", "Si 5.789 5.732 42.592", "Co 3.865 1.969 43.853", "Co 0.015 1.753 38.726", "Si 1.940 1.854 39.990", "Si 0.015 3.625 39.971", "Co 5.790 7.674 41.364", "Si 0.015 0.023 42.622", "Si 5.790 1.966 42.557", "Co 3.865 5.757 43.863", "Si 1.940 1.945 45.166", "Si 0.015 3.859 45.186", "Co 5.790 0.016 46.464", "Si 1.940 5.786 45.166", "Si 0.015 0.015 45.166", "Co 5.790 3.866 46.477", "Si 5.790 1.945 45.166", "Si 3.865 3.859 45.186", "Co 1.940 0.016 46.464", "Si 5.790 5.786 45.166", "Si 3.865 0.015 45.166", "Co 1.940 3.866 46.477", "Si 0.015 0.023 47.770", "Si 5.790 1.938 47.780", "Co 3.865 5.795 49.073", "Si 5.789 5.793 50.374", "Si 3.865 0.018 50.376", "Co 1.940 3.868 51.663", "Si 3.865 3.868 52.956", "Si 1.940 5.793 52.956", "Si 0.015 3.866 47.774", "Si 5.790 5.790 47.776", "Co 3.865 1.942 49.078", "Si 5.789 1.942 50.372", "Si 3.865 3.868 50.377", "Co 1.940 0.018 51.663", "Si 3.865 0.019 52.956", "Si 1.940 1.943 52.956", "Si 3.865 0.023 47.770", "Si 1.940 1.938 47.780", "Co 0.015 5.795 49.073", "Si 1.940 5.793 50.374", "Si 0.015 0.018 50.376", "Co 5.789 3.868 51.663", "Si 0.015 3.868 52.956", "Si 5.790 5.793 52.956", "Si 3.865 3.866 47.774", "Si 1.940 5.790 47.775", "Co 0.015 1.942 49.078", "Si 1.940 1.942 50.372", "Si 0.015 3.868 50.377", "Co 5.789 0.018 51.663", "Si 0.015 0.019 52.956", "Si 5.790 1.943 52.956"], "doped": ["Si 3.557 3.856 7.796", "Si 3.905 5.781 9.081", "Si 5.825 1.930 10.442", "Si 5.788 3.855 11.803", "Si 0.014 0.005 13.164", "Si 0.016 1.929 14.526", "Si 1.940 5.779 15.889", "Si 1.940 0.004 17.252", "Si 3.557 0.006 7.796", "Si 3.905 1.931 9.081", "Si 5.825 5.780 10.442", "Si 5.788 0.005 11.803", "Si 0.014 3.854 13.164", "Si 0.016 5.779 14.526", "Si 1.941 1.929 15.889", "Si 1.940 3.853 17.250", "Si 7.406 3.856 7.796", "Si 0.055 5.781 9.081", "Si 1.976 1.930 10.442", "Si 1.939 3.855 11.803", "Si 3.863 0.005 13.164", "Si 3.865 1.929 14.526", "Si 5.790 5.779 15.889", "Si 5.790 0.004 17.252", "Si 7.406 0.007 7.796", "Si 0.055 1.931 9.082", "Si 1.976 5.780 10.441", "Si 1.939 0.005 11.803", "Si 3.863 3.855 13.165", "Si 3.865 5.779 14.527", "Si 5.790 1.929 15.889", "Si 5.790 3.854 17.250", "H 2.083 3.855 7.594", "H 4.123 3.855 6.423", "H 2.083 0.006 7.595", "H 4.122 0.007 6.423", "H 0.273 3.855 6.423", "H 5.933 3.857 7.595", "H 5.933 0.007 7.594", "H 0.273 0.007 6.423", "Si 3.865 3.853 18.612", "Si 3.865 5.777 19.975", "Si 5.789 1.929 21.338", "Si 5.789 3.852 22.704", "Si 0.015 0.003 24.058", "Si 0.015 1.922 25.425", "Si 1.938 5.783 26.788", "Si 1.938 0.001 28.164", "Si 3.864 3.853 29.491", "Si 3.865 0.004 18.614", "Si 3.865 1.929 19.975", "Si 5.789 5.776 21.338", "Si 5.789 0.003 22.697", "Si 0.015 3.852 24.067", "Si 0.015 5.781 25.424", "Si 1.939 1.919 26.787", "Si 1.939 3.850 28.136", "Si 3.864 0.000 29.528", "Si 0.015 3.853 18.612", "Si 0.015 5.777 19.976", "Si 1.940 1.929 21.338", "Si 1.940 3.852 22.704", "Si 3.864 0.002 24.058", "Si 3.864 1.921 25.425", "Si 5.790 5.783 26.788", "Si 5.791 0.001 28.164", "Si 0.014 3.847 29.493", "Si 0.015 0.004 18.614", "Si 0.015 1.929 19.976", "Si 1.940 5.776 21.338", "Si 1.940 0.003 22.697", "Si 3.864 3.852 24.068", "Si 3.864 5.781 25.427", "Si 5.789 1.919 26.787", "Si 5.789 3.850 28.135", "Si 0.015 0.000 29.537", "Si 3.865 5.757 30.875", "Si 5.781 1.952 32.237", "Si 5.778 3.848 33.657", "Si 0.015 0.009 34.887", "Si 0.015 1.886 36.343", "Si 1.895 6.356 37.591", "Si 3.864 1.946 30.868", "Si 5.790 5.746 32.237", "Si 5.792 -0.001 33.540", "Si 0.015 3.846 35.018", "Si 0.014 5.821 36.299", "Si 1.918 1.070 37.601", "Si 0.015 5.749 30.874", "Si 1.947 1.952 32.237", "Si 1.951 3.848 33.658", "Si 3.864 -0.032 34.876", "Si 3.864 1.821 36.322", "Si 5.833 6.358 37.590", "Si 0.015 1.947 30.881", "Si 1.939 5.745 32.236", "Si 1.937 -0.001 33.539", "Si 3.865 3.843 35.071", "Si 3.864 5.834 36.375", "Si 5.810 1.072 37.600", "Si 6.184 5.877 39.922", "Si 3.865 7.785 40.157", "Co 1.883 3.917 41.183", "Si 3.864 3.865 42.491", "Si 1.944 5.762 42.580", "Co 0.014 1.973 43.854", "Co 3.864 1.648 38.626", "Si 5.777 1.900 39.960", "Bi 3.864 4.104 39.419", "Co 1.946 7.688 41.322", "Si 3.864 0.003 42.620", "Si 1.940 1.984 42.540", "Co 0.015 5.790 43.865", "Si 1.542 5.874 39.923", "Si 0.014 7.829 40.141", "Co 5.845 3.918 41.182", "Si 0.014 3.872 42.536", "Si 5.784 5.763 42.580", "Co 3.864 1.967 43.838", "Co 0.014 1.805 38.679", "Si 1.951 1.898 39.960", "Si 0.015 3.686 39.944", "Co 5.783 7.689 41.325", "Si 0.015 0.042 42.627", "Si 5.787 1.986 42.540", "Co 3.864 5.763 43.863", "Si 1.940 1.949 45.157", "Si 0.015 3.873 45.174", "Co 5.784 0.019 46.461", "Si 1.940 5.786 45.161", "Si 0.015 0.032 45.170", "Co 5.790 3.867 46.474", "Si 5.788 1.949 45.157", "Si 3.864 3.862 45.170", "Co 1.945 0.019 46.461", "Si 5.789 5.787 45.161", "Si 3.864 0.024 45.164", "Co 1.938 3.867 46.475", "Si 0.015 0.021 47.764", "Si 5.790 1.941 47.775", "Co 3.864 5.796 49.070", "Si 5.789 5.794 50.373", "Si 3.865 0.019 50.374", "Co 1.940 3.868 51.663", "Si 3.865 3.868 52.956", "Si 1.940 5.793 52.956", "Si 0.014 3.865 47.768", "Si 5.790 5.794 47.771", "Co 3.864 1.942 49.075", "Si 5.789 1.943 50.370", "Si 3.865 3.868 50.372", "Co 1.940 0.018 51.663", "Si 3.865 0.019 52.956", "Si 1.940 1.943 52.956", "Si 3.864 0.022 47.769", "Si 1.939 1.941 47.775", "Co 0.015 5.794 49.071", "Si 1.940 5.794 50.373", "Si 0.015 0.018 50.375", "Co 5.789 3.868 51.663", "Si 0.015 3.868 52.956", "Si 5.790 5.793 52.956", "Si 3.864 3.866 47.769", "Si 1.939 5.794 47.772", "Co 0.015 1.942 49.076", "Si 1.940 1.943 50.370", "Si 0.015 3.868 50.374", "Co 5.789 0.018 51.663", "Si 0.015 0.019 52.956", "Si 5.790 1.943 52.956"]}, "notes_on_the_results": {"warnings": ["On some of the other sites r²SCAN's Fermi level reaches a band edge, which limits their shifts.", "In r²SCAN a site about halfway to the interior of Si differs from the like site there by −0.11 eV, so that reference depends on its depth or its neighbours."]}, "run_times": ["r²SCAN relaxation in our DFT code, 28 runs (170 to 340 atoms): 142 to 782 s each on 16 vCPUs (AMD EPYC).", "search of the dopant's sites with the learned potential PET-MAD (170 atoms): 563 s on 16 vCPUs (Intel Xeon).", "r²SCAN single point in our DFT code, 29 runs (2 to 340 atoms): 3 to 713 s each on 16 vCPUs (AMD EPYC).", "HSE06 single point in our DFT code, 6 runs (170 atoms): 300 to 474 s each on 32 vCPUs (AMD EPYC).", "run in our DFT code that needed a larger machine, 4 runs (170 atoms): 293 to 408 s each on 32 vCPUs (AMD EPYC).", "HSE06 single point in our DFT code, 4 runs (170 atoms): 458 to 649 s each on 60 vCPUs (Intel Xeon).", "r²SCAN band edges of a bulk crystal in our DFT code, 2 runs (2 atoms): 5 s each on 16 vCPUs (AMD EPYC).", "HSE06 band edges of a bulk crystal in our DFT code (2 atoms): 7 s on 16 vCPUs (AMD EPYC)."]}